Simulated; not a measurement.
{"formula": "BaPtUO6", "space_group": "P-31c", "property": "relaxed structure and formation energy", "method": {"name": "r²SCAN", "program": "dft", "known_error": "On compounds of Pa to Cm in our tests, with or without rVV10, it missed over 50 measured formation enthalpies by 0.07 to 0.08 eV per atom and 147 volumes by 2.2% on average. Its competing phases and elements may have used any of our builds. Put on one zero, their energies agreed within 0.13 meV per atom in nine of ten, but about one magnetic run in fifty ended in another state."}, "notes": ["A learned potential took the relaxation's first steps, and DFT finished it. No distortion of lower symmetry was looked for, except any that an order of spins or orbitals brings, so the crystal may be unstable against one.", "The values with spin–orbit coupling rest on a further run, with no atom moved. All the others leave it out. With Pa to Cm we haven't tested the coupling's effect on the formation energy against measurement, and it can differ much between functionals and between programs.", "The hull is built from a list of measured and predicted phases of these elements, in the same method. Most of those were relaxed by a learned potential and then loosely by DFT, which in a few left the potential's cell as it was.", "In our tests the cohesive energies of 22 transition metals missed by 0.4 eV per atom on average, and a compound carries its elements' errors in proportion.", "In our tests the cohesive energies of Th to Cm missed by up to 1 eV per atom.", "The formation energy is relative to bcc Ba, fcc Pt, α-U and O₂ molecules.", "Our list of phases has no other structure of this formula, so none was compared.", "Uranium has no stable isotope, so this crystal is radioactive.", "Where empty 5f levels set the gap, that in r²SCAN can be far narrower than a hybrid functional's, and we haven't tested it against measurement.", "With spin–orbit coupling a gap in r²SCAN is usually too narrow, so it needn't be nearer the real one than the gap without."], "structure": {"cell": {"a": 5.378, "c": 11.884}, "sites": [["Ba", "2b", 0, 0, 0], ["Pt", "2c", "1/3", "2/3", 0.25], ["U", "2d", "2/3", "1/3", 0.25], ["O", "12i", 0.01, 0.3695, 0.1539]], "relaxed_in": "r²SCAN", "before_relaxation": {"source": "a calculated one from the Alexandria database", "space_group": "P-31c", "cell": {"a": 5.433, "c": 11.986}, "sites": [["Ba", "2b", 0, 0, 0], ["Pt", "2c", "1/3", "2/3", 0.25], ["U", "2d", "2/3", "1/3", 0.25], ["O", "12i", 0.0075, 0.3697, 0.1535]]}}, "values": {"formation_energy_eV_per_atom": -2.428, "energy_above_hull_meV_per_atom": 76, "cohesive_energy_eV_per_atom": 5.79, "band_gap_eV": 1.38, "gap_is_direct": true, "least_direct_gap_eV": 1.38, "density_g_per_cm3": 7.44, "volume_Å3_per_atom": 16.54, "magnetic_order": "none", "formation_energy_with_spin_orbit_eV_per_atom": -2.468, "band_gap_with_spin_orbit_eV": 1.24, "least_direct_gap_with_spin_orbit_eV": 1.24, "dimensions_of_bonding": 3, "is_polar": false, "nearest_neighbours_Å": {"Pt–O": 2.03, "U–O": 2.1, "Ba–O": 2.68}, "neighbours": {"Ba": "6 O at 2.68 Å [BaO₆ octahedron, angles 79 to 101°]", "Pt": "6 O at 2.03 Å [PtO₆ octahedron, angles 84 to 94°]", "U": "6 O at 2.10 Å [UO₆ octahedron, angles 81 to 94°]", "O": "1 Pt at 2.03 Å, 1 U at 2.10 Å and 1 Ba at 2.68 Å"}, "shortest_distances_of_other_pairs_Å": {"Pt–U": 3.1}, "lowest_mixture_of_other_formulas": [{"formula": "BaUO4", "space_group": "Pbcm", "share_of_atoms": 0.667, "formation_energy_eV_per_atom": -3.444, "structure_is_from": "the Materials Project"}, {"formula": "PtO2", "space_group": "Pnnm", "share_of_atoms": 0.333, "formation_energy_eV_per_atom": -0.625, "structure_is_from": "the Materials Project"}], "energy_above_that_mixture_meV_per_atom": 76}, "notes_on_the_results": {"notes": ["Through its 6 O, Ba shares corners with 6 Pt and 6 U. Through its 6 O, Pt shares edges with 3 U, and corners with 6 Ba. Through its 6 O, U shares edges with 3 Pt, and corners with 6 Ba.", "No moments survive from a start with parallel spins.", "The band gap is direct, at Γ."]}, "run_times": {"relaxation_and_ground_state": ["The learned potential PET-OMat, first guess at the structure, which DFT may not use (18 atoms): 8 s on 4 vCPUs (Intel Xeon).", "r²SCAN single point, 3 runs (18 atoms): from 15 s (32 k-points) to 27 s (196 k-points) on 4 vCPUs (Intel Xeon), summing to 67 s.", "r²SCAN relaxation (18 atoms, 48 k-points, 6 steps): 85 s on 4 vCPUs (Intel Xeon).", "r²SCAN single point with band energies, 2 runs (18 atoms, 48 k-points): 20 s (bands at 3 k-points) and 27 s (bands at 35 k-points) on 4 vCPUs (Intel Xeon).", "r²SCAN+SOC single point with band energies, 2 runs (18 atoms, 32 k-points): 15 s (bands at 7 k-points) and 20 s (with a search for the band edges over many further k-points) on 16 vCPUs (Intel Xeon).", "Together these used 23 vCPU-minutes."]}}